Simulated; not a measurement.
{"formula": "Hf5Mn4Co", "space_group": "P4/mmm", "property": "magnetic moments under pressure", "method": {"name": "r²SCAN, from cells of slightly less and more volume with the shape and atoms relaxed, at 0 K", "program": "dft", "known_error": "In our tests of r²SCAN on three strongly magnetic metals, the net moment's fall with pressure was within 12% of the measured one in two of them, but three times too small in YFe₂, and in 29 crystals whose d ln m/d ln V was 1 or more, another meta-GGA found no magnetic order in half, and typically differed by a factor of two in the rest."}, "notes": ["The values leave out spin–orbit coupling.", "The remaining notes are on the crystal's structure and ground state.", "r²SCAN puts the magnetic metals Cr, Fe and Co too low in energy beside many of their compounds, so one that has been made can seem unstable, most of all where that element is among its competing phases.", "r²SCAN can give a metal moments that are too large, or that the real one lacks, and can choose the wrong order.", "r²SCAN's large moments on Mn made several metals' volumes over 5% too large in our tests."], "values": {"log_moment_slope_with_log_volume": 1.22, "hydrostatic_bulk_modulus_GPa": 120}, "structure": {"cell": {"a": 3.161, "c": 16.605}, "sites": [["Hf", "1a", 0, 0, 0], ["Hf", "2g", 0, 0, 0.2198], ["Hf", "2g", 0, 0, 0.4041], ["Mn", "2h", 0.5, 0.5, 0.1115], ["Mn", "2h", 0.5, 0.5, 0.3111], ["Co", "1d", 0.5, 0.5, 0.5]], "relaxed_in": "r²SCAN", "starting_structure": "a calculated one from the Alexandria database"}, "ground_state": {"method": "r²SCAN", "program": "dft", "energy_above_hull_meV_per_atom": 109, "magnetic_order": "ferrimagnetic"}, "notes_on_the_results": {"notes": ["With 2% less and more volume (steps of 0.02 in ln V), and the shape and atoms relaxed, in the same magnetic order, the pressure changes by +2.51 and −2.31 GPa, which is a bulk modulus of 120 GPa. Each 1% of volume changes a by 0.31% and c by 0.38%.", "The integral of the spin density's size, which is 1.11 μB per atom, changes by −2.57% when squeezed and by +2.32% when stretched, so d ln m/d ln V is 1.22. The net moment changes by −0.191 and +0.197 μB per formula unit."]}, "run_times": {"this_property": ["r²SCAN relaxation in a fixed cell, 5 runs (10 atoms, 484 k-points, spin-polarised): from 55 s (4 steps) to 2.0 min (5 steps) on 16 vCPUs (Intel Xeon), summing to 6.8 min."]}}